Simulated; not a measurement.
{"formula": "Ti2C", "space_group": "P-3m1", "property": "plasma frequency and Fermi velocity", "method": {"name": "r²SCAN", "program": "The DFT code and BoltzTraP2 26.3.1", "known_error": "In our tests on 28 metals, its plasma frequencies missed the measured ones by 13% in the median and were mostly too high, most of all in the magnets Fe and FeSn, at 1.7 and 2.6 times the measured."}, "notes": ["BoltzTraP2 interpolated the bands from 606 irreducible k-points. The sums over the Fermi surface are at 300 K, without spin–orbit coupling. The plasma frequency is Drude's, unscreened. All electrons are taken to have one mean free path λ, which isn't calculated. Correlations that make electrons heavier are left out."], "caution": "The crystal's structure or ground state is in some doubt; see the notes after the results.", "structure": {"cell": {"a": 3.059, "c": 4.915}, "sites": [["Ti", "2d", "1/3", "2/3", 0.2359], ["C", "1a", 0, 0, 0]], "relaxed_in": "r²SCAN", "starting_structure": "a calculated one from the Alexandria database"}, "values": {"plasma_frequency_eV": 3.45, "rms_fermi_velocity_1e5_m_per_s": 3.32, "resistivity_times_mean_free_path_1e-16_ohm_m2": 14.3, "lowest_plasma_frequency_eV": 2.59, "highest_plasma_frequency_eV": 3.81, "resistivity_times_mean_free_path_along_best_axis_1e-16_ohm_m2": 11.8, "resistivity_times_mean_free_path_along_worst_axis_1e-16_ohm_m2": 24.9}, "ground_state": {"method": "r²SCAN", "program": "dft", "energy_above_hull_meV_per_atom": 53, "magnetic_order": "none"}, "notes_on_the_results": {"notes": ["The plasma frequency is 3.81 eV in the ab plane and 2.59 along c, with a root mean square of 3.45. On their own k-mesh, these sums have 0.55 states per eV and atom at the Fermi level.", "The resistivity times λ is 11.8 × 10⁻¹⁶ Ω m² in the ab plane and 24.9 along c, with a harmonic mean of 14.3.", "The remaining notes are on the crystal's structure and ground state.", "Another structure of this formula, one from the Materials Project in space group Fd-3m, lies 47 meV per atom below the crystal."]}, "run_times": {"this_property": ["r²SCAN single point with band energies, 3 runs (3 atoms, 1,352 k-points): from 8 s (bands at 238 k-points) to 9 s (bands at 320 k-points) on 4 vCPUs (AMD EPYC), summing to 25 s.", "BoltzTraP2, band interpolation and Boltzmann transport, 2 runs (3 atoms, 3 bands): 5 s (238 irreducible k-points) and 5 s (606 irreducible k-points) on 4 vCPUs (AMD EPYC).", "Together these used 2.3 vCPU-minutes."]}}